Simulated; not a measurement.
{"formula": "Cs4Au2Te", "space_group": "I-42d", "property": "relaxed structure and formation energy", "method": {"name": "r²SCAN", "program": "our DFT code", "known_error": "On alloys and other crystals with few anions or none in our tests, it missed measured formation enthalpies by 0.05 eV per atom and volumes by 1.5% on average. Its competing phases and elements may have used any of our builds. Put on one zero, their energies agreed within 0.13 meV per atom in nine of ten, but about one magnetic run in fifty ended in another state."}, "notes": ["A learned potential took the relaxation's first steps, and DFT finished it. No distortion of lower symmetry was looked for, except any that an order of spins or orbitals brings, so the crystal may be unstable against one.", "The values with spin–orbit coupling rest on a further run, with no atom moved. All the others leave it out. In our tests on six compounds, our DFT code and VASP differed by 0.01 eV per atom on average in the coupling's effect on the formation energy.", "The hull is built from a list of measured and predicted phases of these elements, in the same method. Most of those were relaxed by a learned potential and then loosely by DFT, which in a few left the potential's cell as it was.", "In our tests the cohesive energies of 22 transition metals missed by 0.4 eV per atom on average, and a compound carries its elements' errors in proportion.", "The formation energy is relative to bcc Cs, fcc Au and trigonal Te.", "Our list of phases has no other structure of this formula, so none was compared.", "In an intermetallic compound, boride, carbide or silicide of a transition metal, the gap in r²SCAN can be too wide as well as too narrow.", "With spin–orbit coupling a gap in r²SCAN is usually too narrow, so it needn't be nearer the real one than the gap without."], "structure": {"cell": {"a": 10.996, "c": 11.013}, "sites": [["Cs", "16e", 0.0755, 0.1728, 0.2985], ["Au", "8d", 0.3788, 0.25, 0.125], ["Te", "4a", 0, 0, 0]], "relaxed_in": "r²SCAN", "before_relaxation": {"source": "a calculated one from the Alexandria database", "space_group": "I-42d", "cell": {"a": 11.18, "c": 11.151}, "sites": [["Cs", "16e", 0.0705, 0.1763, 0.2981], ["Au", "8d", 0.3826, 0.25, 0.125], ["Te", "4a", 0, 0, 0]]}}, "values": {"formation_energy_eV_per_atom": -0.715, "energy_above_hull_meV_per_atom": 26, "cohesive_energy_eV_per_atom": 2.41, "band_gap_eV": 2.02, "gap_is_direct": false, "least_direct_gap_eV": 2.07, "density_g_per_cm3": 5.25, "volume_Å3_per_atom": 47.56, "magnetic_order": "none", "formation_energy_with_spin_orbit_eV_per_atom": -0.677, "band_gap_with_spin_orbit_eV": 1.84, "least_direct_gap_with_spin_orbit_eV": 1.86, "dimensions_of_bonding": 3, "is_polar": false, "nearest_neighbours_Å": {"Cs–Au": 3.72, "Cs–Te": 3.73}, "neighbours": {"Cs": "4 Au at 3.72 to 3.94 Å, 2 Te at 3.73 and 3.89 Å and 3 Cs (1 at 4.15, 1 at 4.18 and 1 at 4.19 Å)", "Au": "8 Cs at 3.72 to 3.94 Å", "Te": "8 Cs (4 at 3.73 and 4 at 3.89 Å)"}, "lowest_mixture_of_other_formulas": [{"formula": "CsAu", "space_group": "Cmcm", "share_of_atoms": 0.571, "formation_energy_eV_per_atom": -0.366, "structure_is_from": "Alexandria"}, {"formula": "Cs2Te", "space_group": "Fm-3m", "share_of_atoms": 0.429, "formation_energy_eV_per_atom": -1.24, "structure_is_by_analogy": true}], "energy_above_that_mixture_meV_per_atom": 26}, "notes_on_the_results": {"notes": ["The CsAu in the mixture lies 6 meV per atom below a measured form, which is in space group Pm-3m (COD 1517937).", "The relaxed crystal is itself among the listed phases, one from Alexandria.", "No moments survive from a start with parallel spins.", "The band gap is indirect, from Γ to a point near k = (0, 0, 0.64). The least direct gap lies at a point near k = (0.4, 0, 0). Here k is in the reciprocal axes of the conventional cell."]}, "run_times": {"relaxation_and_ground_state": ["The learned potential PET-MAD, first guess at the structure, which DFT may not use (14 atoms): 11 s on 4 vCPUs (AMD EPYC).", "Our DFT code, r²SCAN single point, 2 runs (14 atoms): 13 s (2×2×2 k-mesh) and 53 s (3×3×3 k-mesh, spin-polarised) on 4 vCPUs (Intel Xeon).", "Our DFT code, r²SCAN relaxation (14 atoms, 3×3×3 k-mesh, 5 steps): 51 s on 4 vCPUs (Intel Xeon).", "Our DFT code, r²SCAN relaxation (14 atoms, 4×4×4 k-mesh, 2 steps): 16 s on 16 vCPUs (Intel Xeon).", "Our DFT code, r²SCAN single point with band energies (14 atoms, 16 k-points, bands at 26 k-points): 44 s on 16 vCPUs (Intel Xeon).", "Our DFT code, r²SCAN single point with band energies (14 atoms, 16 k-points, bands at 18 k-points): 39 s on 4 vCPUs (Intel Xeon).", "Our DFT code, r²SCAN+SOC single point with band energies, 2 runs (14 atoms, 2×2×2 k-mesh): 23 s (bands at 10 k-points) and 27 s (with a search for the band edges over many further k-points) on 16 vCPUs (Intel Xeon).", "Together these used 40 vCPU-minutes."]}}